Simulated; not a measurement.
{"formula": "InOF", "space_group": "Fddd", "property": "vacancy", "of": {"defect": "F vacancy", "charge": 0}, "method": {"name": "r²SCAN supercell, relaxed in a fixed cell", "program": "dft", "known_error": "In 25 pure metals the vacancy's energy was 0.3 eV from the measured one on average and up to 1.1 eV off, and five vacancies other than O's in compounds with a gap were 0.2 to 1.1 eV too low; no alloy or metallic compound was checked, and of magnetic compounds only two oxides, whose O vacancies were 0.3 and 0.9 eV too high."}, "notes": ["It is in a supercell of 72 atoms that repeats every 10.2 Å.", "In the compound the chemical potential of F is at most its element's, and wherever it is lower, the vacancy costs less by as much.", "This functional tends to spread electrons that may really be localised, with a distortion and a deep level, and no starting structure was made to localise a single one.", "Only the neutral defect was calculated, though in a crystal with a gap a charged one may cost less.", "The remaining notes are on the crystal's structure and ground state.", "The gap of an oxide of Zn, Cd, In or tetravalent Sn in r²SCAN is often half the real one."], "caution": "Some of these results are doubtful; see the notes after them.", "structure": {"origin_choice": 2, "cell": {"a": 7.06, "b": 8.392, "c": 10.224}, "sites": [["In", "16f", 0.125, 0.4246, 0.125], ["O", "16g", 0.125, 0.125, 0.4884], ["F", "16c", 0, 0, 0]], "relaxed_in": "r²SCAN", "starting_structure": "a measured one from the Crystallography Open Database"}, "values": {"formation_energy_with_its_atom_put_in_its_element_eV": 4.11, "the_same_with_no_atom_moved_eV": 4.73, "element_as": "F₂ molecules", "change_of_net_moment_muB": null}, "ground_state": {"method": "r²SCAN", "program": "dft", "energy_above_hull_meV_per_atom": 0, "magnetic_order": "none"}, "notes_on_the_results": {"notes": ["Relaxing moves the nearest atoms: 2 In by 0.19 Å outwards. The distances that shorten by 0.4 Å or more, to under 3.6 Å, are 2 F–In from 3.01 to 2.60 Å.", "It has no moment in this cell, where both spins share an odd number of electrons equally, though a lone vacancy would have at least one unpaired. The crystal's gap in r²SCAN is 2.14 eV, and the vacancy leaves 1.0 electrons in the conduction band or near it. Electrons or holes crowd the band of so small a cell, and an estimate of that, 0.52 eV, has been taken off the energy. Even so, the vacancy's energy can lie 0.5 eV from a lone one's.", "A learned potential (PET-OMat) finds the crystal itself ready to distort, which may be its own error, so DFT started from the undistorted crystal. Other minima weren't looked for, and one may be lower."]}, "run_times": {"this_property": ["The learned potential PET-OMat, relaxations of a supercell with a vacancy (71 atoms, 1 defect position): 54 s on 16 vCPUs (AMD EPYC).", "r²SCAN relaxation in a fixed cell, 2 runs (9 k-points): 24 s (71 atoms, 6 steps) and 27 s (72 atoms, 5 steps) on 16 vCPUs (AMD EPYC).", "r²SCAN single point, 4 runs (71 atoms): from 11 s (9 k-points) to 26 s (3×3×3 k-mesh) on 16 vCPUs (AMD EPYC), summing to 84 s.", "r²SCAN single point, 2 runs (12 atoms): 7 s (54 k-points) and 14 s (162 k-points) on 4 vCPUs (AMD EPYC).", "Together these used 52 vCPU-minutes.", "Its runs, timed or not, include those on the perfect crystal, but not any shared ones behind its element's energy."]}}